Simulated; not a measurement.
{"formula": "Cu2ZnSnSe4", "space_group": "I-4", "property": "infrared spectrum", "method": {"name": "r²SCAN, from the harmonic vibrations at Γ and the Born charges", "program": "dft", "known_error": "In our tests of r²SCAN on 200 measured infrared and Raman lines of 41 crystals, half of the frequencies were within 1.6% and nine in ten within 7%, soft ones worst, but no intensity was compared with a measurement."}, "notes": ["By symmetry, the optical modes are 3A, seen in Raman spectra alone; and 6B + 6E, seen in both Raman and infrared spectra.", "The lines are at their harmonic, transverse frequencies. Stability away from Γ wasn't calculated. Only some are described one by one, mostly the strongest. Intensities are areas, averaged over directions and for a mole of the formula as it's written. A relative one has the largest as 100. Brackets give the direction of the field that is absorbed. Only the main shares of the kinetic energy are given. A line with no motion named may still stretch bonds.", "The remaining notes are on the crystal's structure and ground state.", "r²SCAN puts Cu's and Ag's filled d levels too high, so such a compound's gap is typically 0.6 to 1.1 eV too narrow, and can close."], "caution": "Some of these results are doubtful; see the notes after them.", "structure": {"cell": {"a": 5.7, "c": 11.378}, "sites": [["Cu", "2a", 0, 0, 0], ["Cu", "2c", 0, 0.5, 0.25], ["Zn", "2b", 0, 0, 0.5], ["Sn", "2d", 0, 0.5, 0.75], ["Se", "8g", 0.2333, 0.259, 0.1201]], "relaxed_in": "r²SCAN", "starting_structure": "a calculated one from the Materials Project"}, "values": {"infrared_active_lines": 12, "strongest_line_cm-1": null}, "ground_state": {"method": "r²SCAN", "program": "dft", "energy_above_hull_meV_per_atom": 6, "magnetic_order": "none"}, "notes_on_the_results": {"notes": ["In r²SCAN the gap is only 0.08 eV, which is too small for us to rely on the response to a field. The response to a field didn't converge with the k-points. The DFT code puts the error of ε∞ at 26. So the spectrum's numbers are only as calculated, and none but the number of lines counts as a value.", "Of the other modes, the infrared spectrum allows those at 73, 81, 84 and 157 cm⁻¹, and forbids those at 172, 174 and 189 cm⁻¹.", "The second strongest line, at 204 cm⁻¹, is 92% as strong as the strongest, so a small error could make them change places.", "The Born charges, as means over directions and each element's atoms, are 1.05 for Cu, 2.15 for Zn, 2.97 for Sn and −1.80 for Se.", "The highest longitudinal wave lies at 231 cm⁻¹.", "Spin–orbit coupling closes the gap in r²SCAN, so these values, which leave it out, may be far off."]}, "run_times": {"this_property": ["r²SCAN DFPT Γ-point phonons, permittivity and Born charges with their ground state (8 atoms, 200 k-points, 800-point k-mesh for the field's response in a reduced basis): 24 min on 16 vCPUs (AMD EPYC).", "r²SCAN DFPT permittivity and Born charges with their ground state (8 atoms, 864 k-points, 2,304-point k-mesh for the field's response in a reduced basis): 8.6 min on 32 vCPUs (AMD EPYC).", "Together these used 11 vCPU-hours."]}}